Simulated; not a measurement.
{"formula": "Mg3Hg", "space_group": "R32", "property": "plasma frequency and Fermi velocity", "method": {"name": "r²SCAN", "program": "The DFT code and BoltzTraP2 26.3.1", "known_error": "In our tests on 28 metals, its plasma frequencies missed the measured ones by 13% in the median and were mostly too high, most of all in the magnets Fe and FeSn, at 1.7 and 2.6 times the measured."}, "notes": ["BoltzTraP2 interpolated the bands from 2635 irreducible k-points. The sums over the Fermi surface are at 300 K, without spin–orbit coupling. The plasma frequency is Drude's, unscreened. All electrons are taken to have one mean free path λ, which isn't calculated. Correlations that make electrons heavier are left out.", "The remaining notes are on the crystal's structure and ground state.", "A real form can lie above another if it is made at high pressure or temperature. DFT can also misrank two forms, as r²SCAN puts rutile above anatase, and hcp Co above bcc."], "caution": "The crystal's structure or ground state is in some doubt; see the notes after the results.", "structure": {"cell": {"a": 8.256, "c": 26.344}, "sites": [["Mg", "6c", 0, 0, 0.0559], ["Mg", "6c", 0, 0, 0.1788], ["Mg", "6c", 0, 0, 0.3646], ["Mg", "18f", 0.0054, 0.7497, 0.7245], ["Mg", "18f", 0.028, 0.3018, 0.5561], ["Hg", "9d", 0.32, 0, 0], ["Hg", "9e", 0.6722, 0, 0.5]], "relaxed_in": "r²SCAN", "starting_structure": "a calculated one from the Materials Project"}, "values": {"plasma_frequency_eV": 4.49, "rms_fermi_velocity_1e5_m_per_s": 6.7, "resistivity_times_mean_free_path_1e-16_ohm_m2": 17.9, "lowest_plasma_frequency_eV": 4.19, "highest_plasma_frequency_eV": 4.63, "resistivity_times_mean_free_path_along_best_axis_1e-16_ohm_m2": 17.4, "resistivity_times_mean_free_path_along_worst_axis_1e-16_ohm_m2": 18.9}, "ground_state": {"method": "r²SCAN", "program": "dft", "energy_above_hull_meV_per_atom": 39, "magnetic_order": "none"}, "notes_on_the_results": {"notes": ["The plasma frequency is 4.63 eV in the ab plane and 4.19 along c, with a root mean square of 4.49. On their own k-mesh, these sums have 0.37 states per eV and atom at the Fermi level.", "The resistivity times λ is 17.4 × 10⁻¹⁶ Ω m² in the ab plane and 18.9 along c, with a harmonic mean of 17.9.", "The remaining notes are on the crystal's structure and ground state.", "Another structure of this formula, one from the Materials Project in space group P6_3/mmc, lies 25 meV per atom below the crystal."]}, "run_times": {"this_property": ["r²SCAN single point with band energies, 12 runs (24 atoms, 108 k-points): from 28 s (bands at 55 k-points) to 7.2 min (bands at 1,024 k-points) on 16 vCPUs, summing to 38 min.", "BoltzTraP2, band interpolation and Boltzmann transport, 6 runs (24 atoms, 8 bands): from 6 s (28 irreducible k-points) to 67 s (2,635 irreducible k-points) on 4 vCPUs (AMD EPYC), summing to 1.8 min.", "Together these used 10 vCPU-hours."]}}